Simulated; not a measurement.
{"formula": "Cs3K(SeO3)2", "space_group": "P-3m1", "property": "relaxed structure and formation energy", "method": {"name": "r²SCAN", "program": "dft", "known_error": "On oxides and halides in our tests, it missed measured formation enthalpies by 0.07 eV per atom and volumes by 1% on average. Its competing phases and elements may have used any of our builds. Put on one zero, their energies agreed within 0.13 meV per atom in nine of ten, but about one magnetic run in fifty ended in another state."}, "notes": ["A learned potential took the relaxation's first steps, and DFT finished it. No distortion of lower symmetry was looked for, except any that an order of spins or orbitals brings, so the crystal may be unstable against one.", "The hull is built from a list of measured and predicted phases of these elements, in the same method. Most of those were relaxed by a learned potential and then loosely by DFT, which in a few left the potential's cell as it was.", "A label such as Cs1 counts that element's sites, in the structure's order.", "The formation energy is relative to bcc Cs, bcc K, trigonal Se and O₂ molecules.", "Our list of phases has no other structure of this formula, so none was compared.", "The gap in r²SCAN is typically 20 to 30% too narrow, by our tests."], "values": {"formation_energy_eV_per_atom": -1.605, "energy_above_hull_meV_per_atom": 0, "cohesive_energy_eV_per_atom": 3.69, "band_gap_eV": 4.62, "gap_is_direct": true, "least_direct_gap_eV": 4.62, "density_g_per_cm3": 4.11, "volume_Å3_per_atom": 23.27, "magnetic_order": "none", "dimensions_of_bonding": 3, "is_polar": false, "nearest_neighbours_Å": {"Se–O": 1.7, "K–O": 2.73, "Cs–O": 3.12}, "neighbours": {"Cs1": "6 O at 3.12 Å", "Cs2": "9 O (6 at 3.25 and 3 at 3.28 Å), 5 Se (1 at 3.60, 3 at 3.88 and 1 at 4.22 Å) and 3 K at 3.90 Å", "K": "6 O at 2.73 Å [KO₆ octahedron, angles 87 to 93°]", "Se": "3 O at 1.70 Å and 8 Cs at 3.60 to 4.22 Å", "O": "1 Se at 1.70 Å, 1 K at 2.73 Å and 4 Cs (1 at 3.12, 2 at 3.25 and 1 at 3.28 Å)"}, "lowest_mixture_of_other_formulas": [{"formula": "Cs2SeO3", "space_group": "Pnma", "share_of_atoms": 0.5, "formation_energy_eV_per_atom": -1.587, "structure_is_by_analogy": true}, {"formula": "CsKSeO3", "space_group": "P-3m1", "share_of_atoms": 0.5, "formation_energy_eV_per_atom": -1.609, "structure_is_by_analogy": true}], "energy_above_that_mixture_meV_per_atom": -6}, "structure": {"cell": {"a": 6.418, "c": 7.827}, "sites": [["Cs", "1a", 0, 0, 0], ["Cs", "2d", "1/3", "2/3", 0.3434], ["K", "1b", 0, 0, 0.5], ["Se", "2d", "1/3", "2/3", 0.8037], ["O", "6i", 0.1947, 0.8053, 0.7128]], "relaxed_in": "r²SCAN", "before_relaxation": {"source": "a calculated one, made by putting other elements into a structure from the Materials Project or the Crystallography Open Database and relaxing it with the learned potential PET-OMat", "space_group": "P-3m1", "cell": {"a": 6.564, "c": 7.879}, "sites": [["Cs", "1a", 0, 0, 0], ["Cs", "2d", "1/3", "2/3", 0.3432], ["K", "1b", 0, 0, 0.5], ["Se", "2d", "1/3", "2/3", 0.8041], ["O", "6i", 0.1951, 0.8049, 0.7134]]}}, "notes_on_the_results": {"notes": ["The relaxed crystal is itself among the listed phases, one from Alexandria.", "No moments survive from a start with parallel spins.", "The band gap is direct, at A."]}, "run_times": {"relaxation_and_ground_state": ["The learned potential PET-MAD, first guess at the structure, which DFT may not use (12 atoms): 15 s on 4 vCPUs (Intel Xeon).", "r²SCAN single point, 2 runs (12 atoms): 8 s (36 k-points, spin-polarised) and 13 s (144 k-points) on 4 vCPUs.", "r²SCAN relaxation (12 atoms, 36 k-points, 5 steps): 14 s on 4 vCPUs (AMD EPYC).", "r²SCAN single point with band energies, 3 runs (12 atoms, 36 k-points): from 10 s (bands at 12 k-points) to 18 s (bands at 54 k-points) on 4 vCPUs (AMD EPYC), summing to 42 s.", "Together these used 6.1 vCPU-minutes."]}}